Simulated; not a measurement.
{"formula": "Fe6GaSi", "space_group": "P4/mmm", "property": "Raman spectrum", "method": {"name": "harmonic modes at Γ, from force constants by displacements in r²SCAN", "program": "The DFT code, with our own scripts for the modes and their symmetries", "known_error": "In our tests on 8 metals, half of 23 measured Raman lines were met within 2.1%, but three were 13 to 15% off."}, "notes": ["The lines' areas aren't calculated.", "Scattering by magnons is left out.", "The k-points can move a metal's low modes far: in our tests a denser mesh raised one by half in one metal, and made a large imaginary one real in another.", "The remaining notes are on the crystal's structure and ground state.", "r²SCAN puts the magnetic metals Cr, Fe and Co too low in energy beside many of their compounds, so one that has been made can seem unstable, most of all where that element is among its competing phases.", "r²SCAN can give a metal moments that are too large, or that the real one lacks, and can choose the wrong order."], "caution": "Some of these results are doubtful; see the notes after them.", "structure": {"cell": {"a": 3.613, "c": 7.225}, "sites": [["Fe", "1a", 0, 0, 0], ["Fe", "1b", 0, 0, 0.5], ["Fe", "4i", 0, 0.5, 0.2554], ["Ga", "1c", 0.5, 0.5, 0], ["Si", "1d", 0.5, 0.5, 0.5]], "relaxed_in": "r²SCAN", "starting_structure": "a guess, made by putting other elements into another crystal's structure, and relaxing or resizing it with learned potentials"}, "values": {"lines_allowed_by_symmetry": 4, "strongest_line_cm-1": null, "strongest_line_percent_of_area": null, "strongest_line_efficiency_1e-9_per_cm_per_sr": null, "total_efficiency_1e-9_per_cm_per_sr": null, "lines": [{"frequency_cm-1": 167, "symmetry": "Eg", "kinetic_energy_and_motion": "Fe 100%"}, {"frequency_cm-1": 212, "symmetry": "B1g", "kinetic_energy_and_motion": "Fe 100%"}, {"frequency_cm-1": 233, "symmetry": "A1g", "kinetic_energy_and_motion": "Fe 100%"}, {"frequency_cm-1": 267, "symmetry": "Eg", "kinetic_energy_and_motion": "Fe 100%"}], "optical_modes_by_where_symmetry_allows_them": {"Raman": "A1g + B1g + 2Eg", "infrared": "4A2u + 5Eu", "neither Raman nor infrared": "B2u"}}, "ground_state": {"method": "r²SCAN", "program": "dft", "energy_above_hull_meV_per_atom": 2, "magnetic_order": "ferromagnetic"}, "notes_on_the_results": {"notes": ["In r²SCAN the crystal has no gap, so any laser would be in resonance.", "A separate calculation of its harmonic spectrum, by frozen waves, found no imaginary mode at its own wavevectors.", "The remaining notes are on the crystal's structure and ground state.", "Learned potentials relaxed some other structures of this formula and put them higher, and DFT didn't calculate them, so one may still be lower."]}, "run_times": {"this_property": ["r²SCAN finite-difference Γ-point phonons with their ground state (8 atoms, 968 k-points, spin-polarised): 7.8 min on 16 vCPUs (Intel Xeon)."]}}